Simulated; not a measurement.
{"formula": "Mn3Ge2", "space_group": "R-3m", "property": "plasma frequency and Fermi velocity", "method": {"name": "r²SCAN", "program": "The DFT code and BoltzTraP2 26.3.1", "known_error": "In our tests on 28 metals, its plasma frequencies missed the measured ones by 13% in the median and were mostly too high, most of all in the magnets Fe and FeSn, at 1.7 and 2.6 times the measured."}, "notes": ["BoltzTraP2 interpolated the bands from 4016 irreducible k-points. The sums over the Fermi surface are at 300 K, without spin–orbit coupling, averaged over magnetic domains. The plasma frequency is Drude's, unscreened. All electrons are taken to have one mean free path λ, which isn't calculated. Correlations that make electrons heavier are left out.", "These are the figures of the magnetic order that is given, and can change much with that order.", "The remaining notes are on the crystal's structure and ground state.", "r²SCAN can give a metal moments that are too large, or that the real one lacks, and can choose the wrong order.", "r²SCAN's large moments on Mn made several metals' volumes over 5% too large in our tests."], "caution": "The crystal's structure or ground state is in some doubt; see the notes after the results.", "structure": {"cell": {"a": 5.215, "c": 19.206}, "sites": [["Mn", "18h", 0.1647, 0.8353, 0.4399], ["Ge", "6c", 0, 0, 0.1153], ["Ge", "6c", 0, 0, 0.332]], "relaxed_in": "r²SCAN", "starting_structure": "a calculated one from the Open Quantum Materials Database"}, "values": {"plasma_frequency_eV": 1.89, "rms_fermi_velocity_1e5_m_per_s": 2.25, "resistivity_times_mean_free_path_1e-16_ohm_m2": 33.1, "lowest_plasma_frequency_eV": 1.78, "highest_plasma_frequency_eV": 2.08, "resistivity_times_mean_free_path_along_best_axis_1e-16_ohm_m2": 28.2, "resistivity_times_mean_free_path_along_worst_axis_1e-16_ohm_m2": 36.2}, "ground_state": {"method": "r²SCAN", "program": "dft", "energy_above_hull_meV_per_atom": 64, "magnetic_order": "antiferromagnetic"}, "notes_on_the_results": {"notes": ["The plasma frequency is 1.78 eV in the ab plane and 2.08 along c, with a root mean square of 1.89.", "The resistivity times λ is 36.2 × 10⁻¹⁶ Ω m² in the ab plane and 28.2 along c, with a harmonic mean of 33.1.", "The remaining notes are on the crystal's structure and ground state.", "In its magnetic order, a distortion strains the crystal by up to 1.6% and shifts atoms by up to 0.06 Å, which is averaged out in the structure that is given."]}, "run_times": {"this_property": ["r²SCAN single point with band energies, 22 runs (20 atoms, 300 k-points, spin-polarised): from 30 s (bands at 69 k-points) to 1.8 min (bands at 320 k-points) on 16 vCPUs (AMD EPYC), summing to 32 min.", "BoltzTraP2, band interpolation and Boltzmann transport, 4 runs (20 atoms): from 4 s (16 bands, 69 irreducible k-points) to 9 s (18 bands, 1,418 irreducible k-points) on 4 vCPUs (AMD EPYC), summing to 25 s.", "BoltzTraP2, band interpolation and Boltzmann transport (20 atoms, 18 bands, 4,016 irreducible k-points): 64 s on 32 vCPUs (AMD EPYC).", "Together these used 9.1 vCPU-hours."]}}